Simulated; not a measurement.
{"formula": "NaBaCoF6", "space_group": "P2_1/c", "property": "electric field gradients and quadrupole couplings", "method": {"name": "r²SCAN+U (U = 2.3 eV on Co)", "program": "dft", "known_error": "In our tests on 74 crystals, none a known magnet or with a U, 83 quadrupole couplings lay typically 10% from the measured ones, but small ones can be far off, and in four salts with nearly degenerate d orbitals Fe's Mössbauer splittings were mostly 1.6 to 3 times too large."}, "notes": ["The gradients are for atoms at rest. Vzz is the tensor's principal value of largest size. A coupling is the size of eQVzz/h, for the isotope's tabulated quadrupole moment Q (Stone, IAEA, INDC(NDS)-0833, 2021). A site's number counts its element's sites in the structure's order.", "The gradients are those of the magnetic state, whose order, uneven filling of the orbitals or slight distortion can give a site a gradient or an asymmetry that the structure's symmetry forbids. Where it makes a site's atoms differ, the largest is given. An NQR line leaves out the hyperfine field of that order, which would split it.", "The remaining notes are on the crystal's structure and ground state.", "In our tests on five chlorides and bromides, the gap in r²SCAN with a U was up to 1.5 eV too narrow. We have tested no fluoride, whose gap may be several eV too narrow.", "r²SCAN+U can choose the wrong magnetic order, or give one to a crystal that really has none."], "caution": "The crystal's structure or ground state is in some doubt; see the notes after the results.", "values": {"sites": {"Na": {"Vzz_1e21_V_per_m2": -0.64, "asymmetry": 0.45, "Vzz_axis": "at 35° to its shortest bond (to F)", "isotope": "23Na", "quadrupole_coupling_size_MHz": 1.6, "highest_NQR_line_MHz": 0.826}, "Ba": {"Vzz_1e21_V_per_m2": -9.52, "asymmetry": 0.4, "isotope": "137Ba", "quadrupole_coupling_size_MHz": 54.3, "highest_NQR_line_MHz": 27.9}, "Co": {"Vzz_1e21_V_per_m2": 20.2, "asymmetry": 0.06, "isotope": "59Co", "quadrupole_coupling_size_MHz": 205, "highest_NQR_line_MHz": 44.0}, "F1": {"Vzz_1e21_V_per_m2": 6.02, "asymmetry": 0.16}, "F2": {"Vzz_1e21_V_per_m2": 7.37, "asymmetry": 0.04}, "F3": {"Vzz_1e21_V_per_m2": 6.49, "asymmetry": 0.18}, "F4": {"Vzz_1e21_V_per_m2": 6.96, "asymmetry": 0.39}, "F5": {"Vzz_1e21_V_per_m2": 7.79, "asymmetry": 0.17}, "F6": {"Vzz_1e21_V_per_m2": 7.46, "asymmetry": 0.32}}}, "structure": {"cell": {"a": 5.433, "b": 10.761, "c": 9.13, "beta": 90.22}, "sites": [["Na", "4e", 0.2484, 0.0475, 0.1432], ["Ba", "4e", 0.1689, 0.6846, 0.0391], ["Co", "4e", 0.2529, 0.0963, 0.7489], ["F", "4e", 0.042, 0.5192, 0.8408], ["F", "4e", 0.0799, 0.0992, 0.9262], ["F", "4e", 0.0995, 0.239, 0.2141], ["F", "4e", 0.3623, 0.5731, 0.2807], ["F", "4e", 0.3815, 0.1112, 0.563], ["F", "4e", 0.4519, 0.648, 0.653]], "relaxed_in": "r²SCAN+U (U = 2.3 eV on Co)", "starting_structure": "a guess, made by putting other elements into another crystal's structure, and relaxing or resizing it with learned potentials"}, "ground_state": {"method": "r²SCAN+U", "program": "dft", "energy_above_hull_meV_per_atom": 4, "magnetic_order": "antiferromagnetic"}, "notes_on_the_results": {"notes": ["The remaining notes are on the crystal's structure and ground state.", "The electrons with a U may settle in several states, and this is the lowest that a search found in this cell."]}, "run_times": {"this_property": ["r²SCAN+U single point with electric field gradients (36 atoms, 72 k-points, spin-polarised): 72 s on 16 vCPUs (AMD EPYC)."]}}